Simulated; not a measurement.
{"formula": "TlMnPuCl6", "space_group": "P-31c", "property": "band gap", "method": {"name": "HSE06, without phonons or spin–orbit coupling", "program": "dft", "known_error": "We have no test on such magnets, and in our tests on four magnetic dioxides of actinides HSE06 missed the measured gap by 0.3 eV on average."}, "notes": ["Spin–orbit coupling, which is left out, may narrow this gap.", "In our tests on 202 insulators with thallium, it took 0.15 eV off the gap in the median, and up to 1.0.", "Excitations within a partly filled d shell can absorb light far below this gap.", "The remaining notes are on the crystal's structure and ground state.", "A partly filled 5f shell has several states in r²SCAN, and a calculation can end in one that is up to 0.1 eV per atom above the lowest, with another gap and another ranking of the magnetic orders.", "r²SCAN puts the filled 5f levels of plutonium too high and the empty ones too low, so the real gap may be much wider than r²SCAN's, as it was by 1.5 to 2 eV in our tests of three dioxides.", "r²SCAN+U+rVV10 can choose the wrong magnetic order, or give one to a crystal that really has none."], "caution": "The crystal's structure or ground state is in some doubt; see the notes after the results.", "structure": {"cell": {"a": 6.894, "c": 13.206}, "sites": [["Tl", "2b", 0, 0, 0], ["Mn", "2c", "1/3", "2/3", 0.25], ["Pu", "2d", "2/3", "1/3", 0.25], ["Cl", "12i", 0.0198, 0.3827, 0.1374]], "relaxed_in": "r²SCAN+U+rVV10 (U = 1.7 eV on Mn)", "starting_structure": "a calculated one from the Alexandria database"}, "values": {"band_gap_eV": 3.57, "gap_type": "direct", "valence_top_at": "M", "conduction_bottom_at": "M", "least_direct_gap_eV": 3.57, "band_gap_with_spin_orbit_eV": null, "sizes_of_the_largest_moments_within_atomic_spheres_μB": {"Pu": 4.71, "Mn": 4.5}}, "ground_state": {"method": "r²SCAN+U+rVV10", "program": "dft", "energy_above_hull_meV_per_atom": 62, "band_gap_eV": 1.08, "band_gap_with_spin_orbit_eV": 0.93, "magnetic_order": "ferrimagnetic"}, "notes_on_the_results": {"notes": ["Both edges belong to the spin of the negative moments.", "HSE06 with spin–orbit coupling isn't set up here for magnets. The change that the coupling makes in r²SCAN+U+rVV10 would leave a gap of 3.42 eV, but what it does to this partly filled shell there needn't hold in HSE06.", "The remaining notes are on the crystal's structure and ground state.", "The ground state's moments on plutonium are the spins alone, without the orbital moments that spin–orbit coupling brings. The real moments on plutonium, and their order, may be quite different, or they may vanish.", "A distortion to a lower symmetry strains the crystal by up to 0.3% and shifts atoms by up to 0.03 Å, which is averaged out in the structure that is given."]}, "run_times": {"this_property": ["HSE06 single point with band energies (18 atoms, 18 k-points, bands at 4 k-points, spin-polarised): 6.7 min on 16 vCPUs (AMD EPYC).", "HSE06 single point with band energies (18 atoms, 18 k-points, bands at 4 k-points, spin-polarised): 8.9 min on 32 vCPUs (Intel Xeon).", "PBEsol+U single point, 2 runs (18 atoms, 9 k-points, spin-polarised): 25 to 48 s each on 4 vCPUs (Intel Xeon).", "PBEsol+U search for the lowest filling of the orbitals (18 atoms, 9 k-points, spin-polarised, light settings): 3.0 min on 4 vCPUs (Intel Xeon).", "Together these used 6.8 vCPU-hours."]}}